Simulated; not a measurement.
{"material": "amorphous Ti₀.₆Ca₀.₄O₁.₆ on monolayer WSe₂", "family": "amorphous insulators on monolayer channels", "design": {"channel": "WSe2", "host": "Ti", "guest": "Ca", "share": 0.4, "nitrogen": 0}, "what": "one periodic stack of amorphous Ti₀.₆Ca₀.₄O₁.₆ and monolayer WSe₂, with two interfaces", "formula": "Ca20Ti30W12H8O84Se24", "method": "A stack is periodic, with one perfect trigonal prismatic sheet of 12 formula units between the two faces of a film of the insulator. The film was melted and quenched alone by the learned potential PET-MAD, with every mass set to 25 u, and four hydrogens on each face, which extra anions balance (two H₂O in an oxide). Restraints kept it within 21 Å, the anions apart, and each hydrogen on an anion near its face. That potential, with D3's dispersion, laid the sheet on the film and set the stack's height. Then r²SCAN+rVV10 relaxed its atoms for up to about eight steps at Γ, and r²SCAN at one other k-point lined up the sheet and the film's middle by the potentials at their atoms. The insulator's edges are medians over 6 cells of the glass alone, which PET-MAD quenched and r²SCAN relaxed. They are from PBE0 with 1/ε∞ of exact exchange, in one snapshot of PET-MAD's zero-point and 300 K vibrations. The sheet is cut from the 2H crystal, as r²SCAN+rVV10 relaxes that. Its edges are the free sheet's in HSE06, each moved as spin–orbit coupling moves r²SCAN's. The code is our DFT code, but for the crystal, the spin–orbit shifts and the glass's ε∞, which are VASP's.", "check_against_measurements": {"summary": "This method failed its check, against 20 barriers for holes by photoemission on MoS₂ and WS₂ of one or more layers. A change of insulator was 1.31 eV off (root mean square), where 0.5 was allowed and predicting no change gives 1.28. The values were 1.0 eV off, and the worst, one each of TiO₂ and ZnO, 2.5 eV. Three changes of channel on silica were 0.95 eV off, against 0.57. Six conduction edges by internal photoemission were from 0.4 eV too low to 1.4 eV too high. These figures are from before hydrogen was tethered to the anions in the melt. The channel's gap, which the barrier for electrons subtracts, is unchecked, as are the density, the permittivity and the bonds.", "properties": {}}, "caveats": ["The barriers rest on the dipoles of the film's faces, which the potential and the assumed amount of hydrogen set, and the standard errors leave that out. The potential feels no long-range field, and nothing keeps a film unpolarised. So a stack's barriers are for the film's middle, between faces whose own can differ by 2 eV. An insulator that is grown on a sheet may meet it quite differently, and its screening of the sheet's gap isn't included.", "A stack has a gap if r²SCAN gives it over 0.3 eV at its one k-point. The others are averaged in, and the mean is unsound if they are the majority.", "By our own rule, a cell is partly crystallised if its cations' strongest Bragg peak is over half a perfect crystal's. Glassy ones have 0.15 to 0.4 of it, and some lie between.", "The hybrid's gaps of these glasses can miss those of real films by about 2 eV either way. Silica's is 9.9 eV against a measured 8.9 (Afanas'ev and Stesmans, 2000).", "The quick quench leaves defects in some films, such as molecules of water, or silicon with under four anions."], "this_stack": {"electron_barrier_ev": 1.325, "hole_barrier_ev": 2.4, "r2scan_gap_at_one_k_point_ev": 1.934}, "mean_of_all_stacks": {"electron_barrier_ev": 1.178, "hole_barrier_ev": 2.547, "percent_with_a_gap": 100.0}, "partly_crystallised": false, "strongest_bragg_peak_of_the_cations": 0.152, "closest_pair_across_without_hydrogen": {"atoms": "Se–O", "angstrom": 3.01}, "hydrogens_on_no_anion": 0, "quench_ps": 15.0, "structure_from_learned_potential": {"lattice_angstrom": [[11.424, 0.0, 0.0], [-5.712, 9.894, 0.0], [0.0, 0.0, 24.837]], "sites_fractional": [["W", 0.1696, 0.6573, 0.0598], ["Se", 0.8365, 0.3258, 0.9931], ["Se", 0.8371, 0.3251, 0.126], ["W", 0.3375, 0.9922, 0.0607], ["Se", 0.0042, 0.6585, 0.9928], ["Se", 0.004, 0.6583, 0.127], ["W", 0.1722, 0.1585, 0.0597], ["Se", 0.8374, 0.8246, 0.9925], ["Se", 0.8366, 0.8249, 0.1266], ["W", 0.3379, 0.4917, 0.0592], ["Se", 0.0046, 0.1574, 0.9928], ["Se", 0.0029, 0.1558, 0.1249], ["W", 0.5056, 0.8255, 0.0601], ["Se", 0.1705, 0.4916, 0.9921], ["Se", 0.1705, 0.4903, 0.1256], ["W", 0.5037, 0.325, 0.0599], ["Se", 0.1709, 0.9914, 0.9934], ["Se", 0.17, 0.9912, 0.1272], ["W", 0.6706, 0.6585, 0.0596], ["Se", 0.3379, 0.3253, 0.9926], ["Se", 0.3373, 0.3255, 0.1267], ["W", 0.8354, 0.9899, 0.059], ["Se", 0.5045, 0.6595, 0.9927], ["Se", 0.5039, 0.6577, 0.1266], ["W", 0.6703, 0.158, 0.0597], ["Se", 0.3385, 0.8245, 0.9945], ["Se", 0.3368, 0.8238, 0.1268], ["W", 0.837, 0.4924, 0.0599], ["Se", 0.5031, 0.1577, 0.9931], ["Se", 0.5045, 0.1588, 0.1273], ["W", 0.0034, 0.8246, 0.0599], ["Se", 0.6704, 0.4914, 0.9925], ["Se", 0.6703, 0.4921, 0.1267], ["W", 0.0035, 0.3249, 0.0589], ["Se", 0.67, 0.9919, 0.9922], ["Se", 0.671, 0.9918, 0.1267], ["O", 0.8979, 0.4819, 0.7709], ["Ti", 0.3482, 0.38, 0.8281], ["Ti", 0.5903, 0.8656, 0.3918], ["Ti", 0.3534, 0.6214, 0.7088], ["O", 0.1718, 0.9099, 0.5594], ["O", 0.9315, 0.2467, 0.4133], ["O", 0.1753, 0.073, 0.7331], ["Ca", 0.4837, 0.0998, 0.4298], ["O", 0.1038, 0.7286, 0.7948], ["O", 0.9217, 0.8025, 0.5035], ["Ti", 0.5235, 0.25, 0.6562], ["O", 0.3573, 0.4879, 0.5422], ["O", 0.3215, 0.1453, 0.4036], ["Ti", 0.7656, 0.1566, 0.8304], ["O", 0.2471, 0.6692, 0.5396], ["Ca", 0.2394, 0.2267, 0.6637], ["Ca", 0.4837, 0.3484, 0.3662], ["Ca", 0.4739, 0.1688, 0.8044], ["O", 0.6107, 0.2536, 0.3605], ["O", 0.0804, 0.7829, 0.6978], ["Ti", 0.1163, 0.3669, 0.3949], ["O", 0.2262, 0.8746, 0.887], ["Ti", 0.8297, 0.6268, 0.5296], ["Ca", 0.1328, 0.9171, 0.458], ["Ti", 0.4992, 0.567, 0.2796], ["O", 0.7738, 0.8695, 0.6161], ["O", 0.9036, 0.2455, 0.8856], ["O", 0.5498, 0.1874, 0.7187], ["Ti", 0.4148, 0.6674, 0.8344], ["O", 0.4012, 0.7663, 0.7585], ["O", 0.4299, 0.2831, 0.582], ["O", 0.246, 0.1324, 0.5086], ["O", 0.7706, 0.5701, 0.4533], ["O", 0.8442, 0.9962, 0.844], ["O", 0.1515, 0.5266, 0.7354], ["Ti", 0.3234, 0.7417, 0.2925], ["O", 0.0161, 0.3069, 0.2293], ["Ti", 0.9529, 0.1485, 0.4793], ["O", 0.6774, 0.6744, 0.2625], ["O", 0.3836, 0.5212, 0.7697], ["O", 0.7842, 0.9092, 0.7408], ["O", 0.0597, 0.0362, 0.6256], ["O", 0.2318, 0.6173, 0.838], ["O", 0.11, 0.456, 0.5921], ["O", 0.9501, 0.026, 0.5311], ["Ti", 0.3343, 0.0877, 0.5612], ["Ti", 0.3061, 0.5914, 0.5865], ["O", 0.8168, 0.5877, 0.3318], ["O", 0.914, 0.5355, 0.5409], ["O", 0.6043, 0.7551, 0.8082], ["Ti", 0.0399, 0.6057, 0.7357], ["O", 0.3006, 0.6998, 0.6518], ["O", 0.8217, 0.272, 0.3126], ["Ti", 0.6092, 0.8777, 0.751], ["Ca", 0.0603, 0.4105, 0.8222], ["O", 0.7188, 0.851, 0.3496], ["Ca", 0.0824, 0.6789, 0.6045], ["O", 0.9764, 0.505, 0.6686], ["O", 0.647, 0.5705, 0.5455], ["Ti", 0.7433, 0.6974, 0.3319], ["O", 0.4165, 0.9052, 0.2723], ["O", 0.9078, 0.8067, 0.3798], ["Ca", 0.7302, 0.8367, 0.5135], ["O", 0.2741, 0.357, 0.3878], ["O", 0.1684, 0.6373, 0.2441], ["O", 0.5466, 0.7833, 0.4587], ["O", 0.719, 0.6024, 0.739], ["O", 0.623, 0.0137, 0.7909], ["Ti", 0.2276, 0.7175, 0.4069], ["O", 0.9659, 0.8722, 0.7848], ["O", 0.2759, 0.4612, 0.6611], ["O", 0.7774, 0.693, 0.8627], ["O", 0.9932, 0.2482, 0.6764], ["O", 0.409, 0.745, 0.3657], ["O", 0.6563, 0.9952, 0.5717], ["O", 0.9644, 0.0854, 0.3262], ["O", 0.8044, 0.9845, 0.4396], ["O", 0.7007, 0.2467, 0.4584], ["O", 0.4214, 0.3778, 0.2741], ["Ca", 0.9857, 0.5093, 0.3005], ["O", 0.6122, 0.0274, 0.3815], ["Ti", 0.2494, 0.2212, 0.445], ["O", 0.1299, 0.2964, 0.4729], ["O", 0.5345, 0.6762, 0.6936], ["O", 0.4004, 0.6374, 0.2636], ["O", 0.4607, 0.0729, 0.5264], ["O", 0.4925, 0.732, 0.5777], ["Ti", 0.7989, 0.8406, 0.8151], ["Ti", 0.8954, 0.6201, 0.4044], ["O", 0.6915, 0.2626, 0.8346], ["O", 0.7722, 0.066, 0.2548], ["Ti", 0.5408, 0.5184, 0.7325], ["O", 0.4805, 0.381, 0.6832], ["O", 0.3107, 0.9525, 0.7803], ["Ti", 0.6152, 0.8633, 0.6217], ["Ca", 0.9026, 0.1076, 0.604], ["Ti", 0.9327, 0.2111, 0.2917], ["O", 0.9037, 0.4634, 0.3924], ["Ca", 0.4421, 0.861, 0.5188], ["Ca", 0.3907, 0.9358, 0.6965], ["O", 0.0634, 0.0703, 0.4263], ["Ti", 0.4749, 0.4276, 0.5363], ["O", 0.1732, 0.7142, 0.3386], ["O", 0.3695, 0.0785, 0.6364], ["Ca", 0.7398, 0.4971, 0.818], ["O", 0.6819, 0.2936, 0.6279], ["Ca", 0.0453, 0.4586, 0.5055], ["O", 0.512, 0.3995, 0.7935], ["Ti", 0.0901, 0.425, 0.6646], ["O", 0.9144, 0.7388, 0.6003], ["O", 0.3984, 0.5207, 0.8748], ["O", 0.3506, 0.2276, 0.8633], ["Ti", 0.1282, 0.9038, 0.7562], ["Ti", 0.0102, 0.914, 0.5724], ["Ca", 0.4057, 0.5593, 0.4364], ["Ti", 0.772, 0.2813, 0.3936], ["O", 0.4438, 0.3823, 0.465], ["Ca", 0.0018, 0.1102, 0.7672], ["Ca", 0.848, 0.7832, 0.6842], ["Ca", 0.6971, 0.2131, 0.5463], ["Ca", 0.6051, 0.0981, 0.2946], ["O", 0.8832, 0.2276, 0.777], ["Ca", 0.7885, 0.296, 0.7108], ["O", 0.0836, 0.3804, 0.3256], ["O", 0.5587, 0.5791, 0.3519], ["Ti", 0.2754, 0.8045, 0.8308], ["O", 0.8995, 0.229, 0.5281], ["O", 0.1927, 0.54, 0.4272], ["O", 0.0662, 0.7013, 0.4361], ["Ti", 0.9092, 0.9731, 0.3844], ["O", 0.1713, 0.2931, 0.8136], ["O", 0.326, 0.8754, 0.4418], ["O", 0.4354, 0.8233, 0.8635], ["O", 0.5886, 0.9426, 0.6824], ["H", 0.1845, 0.5866, 0.2169], ["H", 0.765, 0.9785, 0.253], ["H", 0.3256, 0.3228, 0.2679], ["H", 0.9647, 0.2634, 0.1974], ["H", 0.939, 0.1883, 0.8967], ["H", 0.2678, 0.1607, 0.8799], ["H", 0.285, 0.8974, 0.9178], ["H", 0.7158, 0.6779, 0.8919]]}, "structure_after_r2scan": {"lattice_angstrom": [[11.424, 0.0, 0.0], [-5.712, 9.894, 0.0], [0.0, 0.0, 24.837]], "sites_fractional": [["W", 0.1688, 0.6711, 0.0573], ["Se", 0.835, 0.3397, 0.9906], ["Se", 0.8353, 0.3385, 0.1242], ["W", 0.336, 0.0048, 0.0576], ["Se", 0.0025, 0.6719, 0.9899], ["Se", 0.0035, 0.6724, 0.1249], ["W", 0.1704, 0.171, 0.0572], ["Se", 0.8366, 0.8388, 0.9901], ["Se", 0.8362, 0.8387, 0.1247], ["W", 0.3368, 0.5058, 0.0568], ["Se", 0.0035, 0.1707, 0.9903], ["Se", 0.0025, 0.1698, 0.1235], ["W", 0.5037, 0.839, 0.0575], ["Se", 0.1691, 0.5045, 0.9894], ["Se", 0.1694, 0.5041, 0.1234], ["W", 0.503, 0.3384, 0.0574], ["Se", 0.1699, 0.0047, 0.9897], ["Se", 0.1697, 0.0048, 0.1249], ["W", 0.6696, 0.6721, 0.0574], ["Se", 0.3366, 0.3389, 0.9901], ["Se", 0.3361, 0.3388, 0.1243], ["W", 0.8348, 0.0043, 0.057], ["Se", 0.5039, 0.6734, 0.99], ["Se", 0.503, 0.6716, 0.1247], ["W", 0.6687, 0.1712, 0.0573], ["Se", 0.3365, 0.8373, 0.9909], ["Se", 0.3357, 0.8374, 0.1249], ["W", 0.8361, 0.5064, 0.0577], ["Se", 0.5025, 0.1717, 0.99], ["Se", 0.5026, 0.1715, 0.1249], ["W", 0.0033, 0.8388, 0.0574], ["Se", 0.6693, 0.5052, 0.99], ["Se", 0.669, 0.5054, 0.1249], ["W", 0.0023, 0.3379, 0.0568], ["Se", 0.6689, 0.0053, 0.9894], ["Se", 0.6693, 0.005, 0.1247], ["O", 0.8986, 0.5028, 0.7784], ["Ti", 0.3528, 0.3901, 0.8277], ["Ti", 0.5954, 0.8588, 0.396], ["Ti", 0.3471, 0.6365, 0.7126], ["O", 0.1756, 0.9016, 0.5594], ["O", 0.9225, 0.2352, 0.4177], ["O", 0.1732, 0.0763, 0.7351], ["Ca", 0.4818, 0.0859, 0.4322], ["O", 0.1191, 0.7428, 0.7982], ["O", 0.9266, 0.7964, 0.5023], ["Ti", 0.5284, 0.2631, 0.6531], ["O", 0.3402, 0.4342, 0.5673], ["O", 0.3145, 0.1294, 0.4126], ["Ti", 0.7699, 0.1693, 0.8275], ["O", 0.2404, 0.6354, 0.5413], ["Ca", 0.2248, 0.2145, 0.6634], ["Ca", 0.45, 0.307, 0.3559], ["Ca", 0.4647, 0.1664, 0.8068], ["O", 0.5999, 0.2381, 0.3613], ["O", 0.0684, 0.7806, 0.7013], ["Ti", 0.1059, 0.3493, 0.3974], ["O", 0.3035, 0.9555, 0.8732], ["Ti", 0.8318, 0.6215, 0.5276], ["Ca", 0.1364, 0.9088, 0.4564], ["Ti", 0.509, 0.5514, 0.2719], ["O", 0.7595, 0.8549, 0.6202], ["O", 0.9013, 0.2571, 0.8852], ["O", 0.5359, 0.1959, 0.7179], ["Ti", 0.4246, 0.6743, 0.8375], ["O", 0.4032, 0.7836, 0.7616], ["O", 0.4871, 0.2816, 0.5687], ["O", 0.2417, 0.1353, 0.5174], ["O", 0.7733, 0.5633, 0.452], ["O", 0.8468, 0.0114, 0.8435], ["O", 0.1544, 0.537, 0.7406], ["Ti", 0.3291, 0.7265, 0.2933], ["O", 0.9974, 0.3139, 0.2318], ["Ti", 0.9407, 0.1312, 0.483], ["O", 0.6885, 0.6705, 0.2602], ["O", 0.3902, 0.5372, 0.7722], ["O", 0.7919, 0.9207, 0.7409], ["O", 0.0463, 0.0137, 0.6288], ["O", 0.2449, 0.6321, 0.8406], ["O", 0.0986, 0.4453, 0.6016], ["O", 0.9391, 0.0112, 0.5351], ["Ti", 0.3369, 0.0807, 0.5605], ["Ti", 0.3033, 0.5671, 0.5933], ["O", 0.8249, 0.5809, 0.3288], ["O", 0.9172, 0.5312, 0.5403], ["O", 0.6101, 0.7685, 0.8072], ["Ti", 0.0395, 0.6149, 0.7402], ["O", 0.3045, 0.7099, 0.6531], ["O", 0.8143, 0.2524, 0.3165], ["Ti", 0.6172, 0.8889, 0.7495], ["Ca", 0.0663, 0.4263, 0.8269], ["O", 0.7111, 0.8274, 0.3537], ["Ca", 0.0755, 0.6591, 0.6068], ["O", 0.9703, 0.4957, 0.6773], ["O", 0.649, 0.5772, 0.5424], ["Ti", 0.745, 0.6834, 0.3298], ["O", 0.4183, 0.8902, 0.2727], ["O", 0.9101, 0.7966, 0.3786], ["Ca", 0.7176, 0.8194, 0.5188], ["O", 0.262, 0.334, 0.3883], ["O", 0.1759, 0.6185, 0.2448], ["O", 0.5403, 0.7648, 0.4601], ["O", 0.7121, 0.6082, 0.7376], ["O", 0.6284, 0.0266, 0.7886], ["Ti", 0.2264, 0.7022, 0.4066], ["O", 0.9675, 0.8769, 0.7886], ["O", 0.2755, 0.4705, 0.6689], ["O", 0.7739, 0.7024, 0.8641], ["O", 0.0221, 0.2361, 0.6806], ["O", 0.4145, 0.7317, 0.3658], ["O", 0.6358, 0.9665, 0.5711], ["O", 0.9556, 0.0721, 0.3293], ["O", 0.7964, 0.9685, 0.4417], ["O", 0.6948, 0.2385, 0.4608], ["O", 0.4321, 0.3611, 0.2631], ["Ca", 0.9868, 0.4946, 0.2978], ["O", 0.6157, 0.0206, 0.384], ["Ti", 0.2468, 0.2181, 0.4512], ["O", 0.12, 0.2813, 0.4761], ["O", 0.5314, 0.6919, 0.6953], ["O", 0.4074, 0.6214, 0.2641], ["O", 0.4512, 0.0457, 0.526], ["O", 0.4832, 0.7023, 0.5795], ["Ti", 0.8034, 0.8541, 0.8165], ["Ti", 0.897, 0.609, 0.4027], ["O", 0.6925, 0.2732, 0.8271], ["O", 0.7696, 0.0563, 0.2534], ["Ti", 0.5356, 0.5253, 0.7286], ["O", 0.4855, 0.3972, 0.6739], ["O", 0.3155, 0.9599, 0.7723], ["Ti", 0.5993, 0.8419, 0.6251], ["Ca", 0.8937, 0.0913, 0.61], ["Ti", 0.9264, 0.1982, 0.2926], ["O", 0.8995, 0.4496, 0.3911], ["Ca", 0.4269, 0.8319, 0.5209], ["Ca", 0.401, 0.9567, 0.6926], ["O", 0.0566, 0.0577, 0.4302], ["Ti", 0.4805, 0.4238, 0.5389], ["O", 0.1774, 0.7003, 0.3375], ["O", 0.3605, 0.0958, 0.636], ["Ca", 0.7278, 0.5058, 0.8193], ["O", 0.6888, 0.2895, 0.6325], ["Ca", 0.0448, 0.4414, 0.5107], ["O", 0.5044, 0.4004, 0.7871], ["Ti", 0.0859, 0.415, 0.6734], ["O", 0.9134, 0.7314, 0.5995], ["O", 0.4108, 0.5291, 0.8765], ["O", 0.3682, 0.2494, 0.866], ["Ti", 0.1295, 0.9074, 0.7583], ["Ti", 0.0128, 0.9042, 0.5717], ["Ca", 0.4143, 0.5533, 0.4199], ["Ti", 0.7647, 0.2688, 0.3957], ["O", 0.4273, 0.3843, 0.4682], ["Ca", 0.0075, 0.1228, 0.7679], ["Ca", 0.8601, 0.7926, 0.6847], ["Ca", 0.6817, 0.1965, 0.5495], ["Ca", 0.6018, 0.0828, 0.2961], ["O", 0.8919, 0.2468, 0.7755], ["Ca", 0.7728, 0.3129, 0.7207], ["O", 0.0759, 0.3617, 0.3277], ["O", 0.5559, 0.5497, 0.3443], ["Ti", 0.3034, 0.8245, 0.8257], ["O", 0.888, 0.2116, 0.5322], ["O", 0.1922, 0.5252, 0.4268], ["O", 0.0675, 0.6922, 0.4339], ["Ti", 0.9065, 0.959, 0.3872], ["O", 0.1752, 0.3057, 0.8162], ["O", 0.327, 0.8597, 0.441], ["O", 0.45, 0.8326, 0.8661], ["O", 0.5935, 0.9503, 0.6814], ["H", 0.1898, 0.5599, 0.2209], ["H", 0.7623, 0.9698, 0.2468], ["H", 0.3573, 0.3112, 0.2387], ["H", 0.9393, 0.2756, 0.2008], ["H", 0.9335, 0.1971, 0.8963], ["H", 0.2935, 0.1832, 0.887], ["H", 0.3379, 0.95, 0.9082], ["H", 0.7103, 0.6873, 0.8925]]}, "definitions": "The barrier for holes is the channel's valence edge less the insulator's, and that for electrons is the insulator's conduction edge less the channel's. By our own rule, the glass's valence edge passes over one filled level for every 20 anions, which in oxides usually puts it 0.2 to 0.7 eV under the highest, and with nitrogen can put it further. Its conduction edge passes over up to as many empty levels that are spread over fewer than ten atoms.", "run_times": ["r²SCAN and HSE06 on the channel in our DFT code, 2 runs (3 to 12 atoms): 24 to 45 s each on 16 vCPUs (AMD EPYC, Intel Xeon).", "melt, quench and vibrations of the glass with PET-MAD, 6 runs (104 atoms): 1,650 to 1,858 s each on 4 vCPUs (AMD EPYC).", "r²SCAN relaxation of the glass in our DFT code, 6 runs (104 atoms): 216 to 1,390 s each on 16 vCPUs (AMD EPYC, Intel Xeon).", "levels of the glass in our DFT code, once with HSE06 and twice with dielectric-dependent PBE0, 6 runs (104 atoms): 281 to 527 s each on 16 vCPUs (AMD EPYC, Intel Xeon).", "melt and quench of the film with PET-MAD, 16 runs (142 atoms): 1,912 to 2,545 s each on 4 vCPUs (AMD EPYC).", "relaxation of the sheet on the film with PET-MAD and D3, 16 runs (178 atoms): 501 to 804 s each on 4 vCPUs (AMD EPYC).", "r²SCAN+rVV10 relaxation of the stack in our DFT code, 16 runs (178 atoms): 92 to 715 s each on 16 vCPUs (AMD EPYC, Intel Xeon)."]}